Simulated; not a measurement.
{"formula": "CaTiSb(PO4)3", "space_group": "R3c", "property": "Bader charges", "method": {"name": "r²SCAN, with Bader's analysis of the density", "program": "our DFT code", "known_error": "In our tests on over 100 crystals, our DFT code's and VASP's mean charges of an element differed by 0.01 e in the median, and by about 0.3 e at most, in perchlorates, where our DFT code's match a calculation with all the electrons."}, "notes": ["Sites are numbered by element in the order of the structure's list, and are given only where an element's atoms differ by 0.05 e or more.", "A Bader charge is not an oxidation state: in a salt it's usually smaller, and in an alloy it also counts how the atoms share the space.", "Our own script averages the atoms' charges, and gives any maximum of the density on a bond between two like atoms of a non-metal or metalloid to those atoms.", "The values leave out spin–orbit coupling.", "The remaining notes are on the crystal's structure and ground state.", "The gap in r²SCAN is typically 20 to 30% too narrow, by our tests."], "caution": "The crystal's structure or ground state is in some doubt; see the notes after the results.", "values": {"mean_charges_e": {"Ca": 1.69, "Ti": 2.44, "Sb": 2.12, "P": 3.89, "O": -1.49}, "charges_of_unlike_sites_e": {"O1": -1.56, "O2": -1.42, "O3": -1.49, "O4": -1.51}, "mean_basin_volumes_Å3": {"Ca": 12.8, "Ti": 7.1, "Sb": 18.1, "P": 2.8, "O": 16.2}}, "structure": {"cell": {"a": 8.822, "c": 21.827}, "sites": [["Ca", "6a", 0, 0, -0.0032], ["Ti", "6a", 0, 0, 0.1477], ["Sb", "6a", 0, 0, 0.3552], ["P", "18b", 0.0366, 0.2895, 0.2546], ["O", "18b", 0.0608, 0.2578, 0.939], ["O", "18b", 0.031, 0.1954, 0.1933], ["O", "18b", 0.1046, 0.2113, 0.3035], ["O", "18b", 0.1837, 0.0316, 0.582]], "relaxed_in": "r²SCAN", "starting_structure": "a calculated one from the Materials Project"}, "ground_state": {"method": "r²SCAN", "program": "our DFT code", "energy_above_hull_meV_per_atom": 65, "magnetic_order": "none"}, "notes_on_the_results": {"notes": ["The remaining notes are on the crystal's structure and ground state.", "The crystal's relaxation moved far from the starting structure."]}, "run_times": {"this_property": ["Our DFT code, r²SCAN single point with Bader charges (36 atoms, 108 k-points): 42 s on 16 vCPUs (Intel Xeon)."]}}